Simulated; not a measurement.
{"material": "amorphous SiO₂/largely crystalline HfO₂ with an oxide layer of 50% Ba and 50% Pa", "family": "dipole layers between amorphous silica and largely crystalline hafnia", "design": {"dopant": "Ba", "codopant": "Pa", "share": 50}, "added_cations_1e14_per_cm2": {"Ba": 3.63, "Pa": 3.63}, "method": "Learned potentials made this structure. NEP89 quenched the two films, and PET-MAD relaxed them, and then, with every mass set to 25 u, melted the middle of the stack at 5000 K, held it at 3200 K for 4.5 ps, cooled it to 1400 K in 9 ps and then to 100 K, and relaxed it. r²SCAN at 500 eV (PAW, Γ point, dipole correction) then relaxed it for up to 12 steps, towards 0.12 eV/Å. Atoms tagged 0 stayed where the potentials put them, and those tagged 2 moved as one body. The undoped stacks' and crystalline oxides' values were calculated beforehand in the DFT code, with the same PAW files. A threshold shift is the vacuum step of a blank, which is the same stack with a layer of HfO₂, less this stack's.", "check_against_measurements": "This method missed its check: for six elements, differences between mean shifts were 0.32 V off, where 0.25 was allowed and predicting no change gives 0.44. That supports a large change's direction, and not its size. The other quantities are unchecked. No measured shift was compared for Ba. No measured shift was compared for Pa.", "limits": "There is no silicon channel, gate metal or fixed charge, and the layer was put at the interface by hand. The potentials have no explicit long-range electrostatics. PET-MAD's energies favour large dipoles more than r²SCAN's do, so it probably exaggerates differences between layers. The slab's free faces can set its gap. The melt's height is fixed by an assumed volume for each oxide, which the added thickness mostly repeats.", "note": "This is one small glass. Its step scatters from glass to glass by 0.6 to 1.2 V, depending on the layer, so only the mean of many is a prediction. A state's shares are as the DFT code divides it among the atoms, and another division would give other shares.", "zero_of_the_shifts": "The blank only adds HfO₂ to HfO₂, which should shift nothing, yet its vacuum step lies 0.26 ± 0.05 V from that of the stack with no layer, for an unknown cause. So the zero of these shifts is unsure by about that much, and those from the blank were mostly more negative than the measured ones.", "threshold_shift_of_all_cells_V": {"mean": -0.665, "standard_error": 0.073, "cells": 128, "mean_from_the_stack_with_no_layer": -0.401}, "r2SCAN": {"vacuum_step_hafnia_less_silica_eV": -1.708, "slab_gap_eV": 2.622, "highest_filled_state_shares": {"Si": 0.04, "O": 0.94, "Hf": 0.0, "Ba": 0.02, "Pa": 0.0}, "lowest_empty_state_shares": {"Si": 0.0, "O": 0.13, "Hf": 0.01, "Ba": 0.0, "Pa": 0.86}, "threshold_shift_V": -0.144, "largest_force_left_eV_per_angstrom": 1.074, "dopants": {"Ba": {"effective_coordination_number": 5.04, "oxygen_bond_angstrom": 2.731, "share_of_its_oxygens_on_Si": 0.72, "share_of_its_oxygens_on_Hf": 0.28}, "Pa": {"effective_coordination_number": 5.84, "oxygen_bond_angstrom": 2.205, "share_of_its_oxygens_on_Si": 0.4, "share_of_its_oxygens_on_Hf": 0.55}}, "Si_O_Si_bridges": 40, "oxygens_on_one_Si": 16, "O_O_bonds": 0}, "structure_from_the_learned_potentials": {"cell_angstrom": [10.5, 10.5, 30.0], "elements": "Si Si Si O O O O O Si O O O O O O O O O Si O Si O O O Si O O O O O Si O Si O O Si Si O Si Si Si O O O Si O O O Si O O Si O Si Si O O O O O O O O Si O O O Si Si O Si Si Hf O O Hf Hf O Hf O O O O O O Hf O Hf O Hf Hf O O Hf Hf O O O O Hf O O Hf O O O O Hf Hf Hf O Hf O O O O O Hf O O O O O Hf O Hf Hf O Hf O O O Hf O Hf O O O O O Hf O O O O Ba O O Ba O Pa Pa Ba O Pa O O Ba O O Pa O O O O O", "tags": "1010001100100101101101001010101101011000111101100110110100011001010110001221222122211212222212121222111211211122111121211121212211112222212111211111111111111111111111", "positions_angstrom": [[6.303, 7.802, 11.364], [5.356, 6.507, 6.021], [5.506, 1.668, 9.336], [4.18, 5.397, 5.86], [1.628, 4.806, 5.788], [1.114, 8.47, 7.955], [6.642, 4.017, 11.19], [5.875, 8.715, 14.95], [8.049, 5.33, 6.232], [6.78, 2.412, 8.685], [4.795, 3.753, 15.013], [6.089, 2.103, 6.168], [2.906, 4.525, 8.084], [1.101, 6.611, 15.009], [0.042, 10.028, 6.156], [8.219, 4.037, 13.722], [3.825, 6.896, 14.592], [6.75, 5.894, 5.427], [3.034, 5.565, 9.317], [5.158, 7.715, 12.519], [1.043, 8.726, 6.362], [5.525, 7.984, 9.939], [2.514, 9.02, 5.803], [9.442, 9.755, 8.489], [0.626, 1.667, 9.68], [4.476, 9.098, 7.707], [2.26, 8.618, 16.96], [7.927, 3.803, 6.741], [3.174, 2.055, 13.796], [8.487, 1.21, 6.938], [2.384, 6.324, 14.06], [2.48, 4.662, 14.148], [0.017, 8.71, 9.112], [1.741, 5.716, 10.28], [3.513, 2.834, 6.147], [3.68, 3.575, 13.819], [9.712, 1.13, 11.601], [0.571, 7.324, 5.702], [4.574, 1.642, 6.52], [4.758, 7.742, 8.541], [5.047, 4.015, 11.045], [8.096, 1.033, 11.588], [5.908, 0.364, 10.202], [4.701, 2.575, 10.396], [0.358, 5.767, 6.141], [2.12, 1.935, 10.026], [0.96, 8.3, 10.528], [5.62, 6.753, 7.603], [9.351, 6.058, 8.667], [4.384, 5.172, 10.139], [8.974, 4.881, 9.666], [4.083, 9.208, 6.126], [7.355, 6.597, 11.471], [1.083, 6.829, 11.301], [9.804, 0.37, 7.36], [9.51, 7.461, 9.387], [4.896, 7.964, 5.401], [0.142, 5.61, 7.762], [4.504, 1.344, 8.125], [0.098, 0.251, 10.466], [2.115, 6.974, 12.578], [0.369, 1.413, 8.065], [4.37, 0.25, 5.702], [5.328, 7.435, 14.144], [9.456, 5.36, 5.406], [0.075, 9.935, 15.942], [3.315, 7.041, 8.707], [0.667, 8.989, 17.049], [6.701, 0.209, 11.662], [8.207, 6.273, 7.553], [3.06, 4.377, 6.46], [7.349, 2.369, 7.149], [4.596, 4.976, 20.49], [9.843, 5.278, 24.542], [6.346, 8.085, 24.598], [8.056, 10.347, 20.464], [1.096, 9.236, 24.167], [9.845, 0.028, 24.544], [8.093, 3.985, 24.171], [9.825, 9.168, 20.791], [1.095, 7.766, 22.776], [1.093, 5.242, 22.584], [2.843, 5.278, 24.538], [2.876, 6.361, 20.862], [9.842, 3.867, 20.843], [2.845, 1.402, 23.068], [6.492, 6.28, 14.278], [8.097, 9.235, 24.171], [6.341, 2.835, 24.599], [6.344, 1.399, 23.073], [1.094, 3.986, 24.166], [8.092, 2.514, 22.785], [8.227, 3.75, 18.805], [2.845, 6.652, 23.068], [8.089, 5.014, 20.461], [4.603, 10.491, 22.586], [6.366, 3.865, 20.547], [2.845, 8.088, 24.594], [4.6, 5.242, 22.586], [4.595, 3.986, 24.169], [4.627, 3.738, 18.778], [0.983, 6.624, 19.035], [1.051, 10.395, 20.433], [8.095, 7.765, 22.782], [8.003, 8.959, 18.912], [4.775, 6.365, 19.015], [8.094, 5.239, 22.588], [9.679, 7.778, 19.322], [6.406, 7.699, 19.384], [9.829, 2.553, 19.335], [4.597, 7.766, 22.78], [9.842, 1.4, 23.071], [2.757, 9.153, 20.283], [9.82, 6.408, 20.926], [1.087, 1.408, 18.999], [6.363, 6.383, 20.971], [8.094, 10.49, 22.589], [6.497, 2.486, 18.92], [6.344, 5.276, 24.545], [8.08, 6.454, 19.013], [4.622, 1.171, 18.905], [8.807, 5.834, 15.968], [1.093, 10.491, 22.584], [4.154, 4.36, 16.901], [9.848, 8.087, 24.594], [4.621, 10.307, 20.407], [4.598, 9.236, 24.169], [1.092, 2.515, 22.777], [1.074, 5.1, 20.459], [2.87, 1.095, 20.891], [6.347, 1.132, 20.845], [2.728, 5.702, 17.229], [6.346, 6.649, 23.072], [4.595, 2.516, 22.779], [9.844, 6.651, 23.07], [6.345, 0.026, 24.547], [2.846, 0.028, 24.537], [0.561, 9.353, 18.666], [2.842, 2.838, 24.592], [6.421, 2.657, 16.913], [2.935, 2.358, 19.057], [6.314, 9.109, 20.804], [9.845, 2.837, 24.596], [9.848, 1.182, 20.927], [5.931, 5.415, 16.831], [0.92, 1.665, 15.127], [4.354, 4.116, 12.475], [4.818, 8.895, 18.733], [8.635, 8.2, 14.834], [10.354, 0.948, 13.019], [7.163, 4.568, 15.493], [2.987, 7.598, 18.732], [5.166, 0.72, 15.347], [2.967, 2.716, 17.059], [0.36, 5.444, 16.745], [10.374, 3.685, 16.131], [2.774, 3.855, 20.464], [3.121, 0.426, 11.616], [5.701, 0.614, 12.826], [10.142, 7.682, 17.159], [8.524, 4.806, 11.703], [10.227, 6.166, 11.933], [0.687, 4.045, 18.703], [7.175, 9.144, 11.693], [8.184, 1.236, 18.963], [10.049, 2.531, 10.702]]}, "structure_after_r2SCAN": {"cell_angstrom": [10.5, 10.5, 30.0], "elements": "Si Si Si O O O O O Si O O O O O O O O O Si O Si O O O Si O O O O O Si O Si O O Si Si O Si Si Si O O O Si O O O Si O O Si O Si Si O O O O O O O O Si O O O Si Si O Si Si Hf O O Hf Hf O Hf O O O O O O Hf O Hf O Hf Hf O O Hf Hf O O O O Hf O O Hf O O O O Hf Hf Hf O Hf O O O O O Hf O O O O O Hf O Hf Hf O Hf O O O Hf O Hf O O O O O Hf O O O O Ba O O Ba O Pa Pa Ba O Pa O O Ba O O Pa O O O O O", "tags": "1010001100100101101101001010101101011000111101100110110100011001010110001221222122211212222212121222111211211122111121211121212211112222212111211111111111111111111111", "positions_angstrom": [[6.169, 7.865, 11.4], [5.356, 6.507, 6.021], [5.512, 1.667, 9.333], [4.18, 5.397, 5.86], [1.628, 4.806, 5.788], [1.114, 8.47, 7.955], [6.514, 4.108, 11.351], [5.55, 8.872, 14.926], [8.049, 5.33, 6.232], [6.78, 2.412, 8.685], [4.563, 4.34, 15.032], [6.089, 2.103, 6.168], [2.906, 4.525, 8.084], [0.94, 6.785, 14.81], [0.042, 10.028, 6.156], [8.296, 4.316, 13.789], [3.675, 6.884, 14.62], [6.75, 5.894, 5.427], [2.977, 5.577, 9.317], [4.959, 7.73, 12.492], [1.043, 8.726, 6.362], [5.505, 8.039, 9.936], [2.514, 9.02, 5.803], [9.442, 9.755, 8.489], [0.504, 1.859, 9.638], [4.476, 9.098, 7.707], [1.88, 9.563, 16.52], [7.927, 3.803, 6.741], [3.009, 2.254, 14.262], [8.487, 1.21, 6.938], [2.222, 6.463, 13.884], [2.234, 4.824, 13.879], [0.017, 8.71, 9.112], [1.644, 5.812, 10.22], [3.513, 2.834, 6.147], [3.515, 3.749, 13.955], [9.691, 1.332, 11.6], [0.571, 7.324, 5.702], [4.574, 1.642, 6.52], [4.758, 7.742, 8.541], [4.937, 3.993, 11.094], [8.158, 0.946, 11.874], [6.01, 0.448, 10.267], [4.664, 2.601, 10.321], [0.358, 5.767, 6.141], [1.9, 2.411, 10.047], [0.89, 8.432, 10.529], [5.62, 6.753, 7.603], [9.351, 6.058, 8.667], [4.252, 5.196, 10.267], [8.888, 4.962, 9.725], [4.083, 9.208, 6.126], [7.274, 6.708, 11.501], [1.011, 6.936, 11.232], [9.804, 0.37, 7.36], [9.526, 7.457, 9.384], [4.896, 7.964, 5.401], [0.142, 5.61, 7.762], [4.504, 1.344, 8.125], [0.137, 0.45, 10.534], [2.098, 7.169, 12.454], [0.369, 1.413, 8.065], [4.37, 0.25, 5.702], [5.177, 7.545, 14.11], [9.456, 5.36, 5.406], [-0.424, 10.8, 15.618], [3.315, 7.041, 8.707], [0.274, 9.865, 16.662], [6.647, 0.313, 11.783], [8.207, 6.273, 7.553], [3.06, 4.377, 6.46], [7.349, 2.369, 7.149], [4.184, 6.051, 20.132], [9.392, 6.369, 24.178], [5.895, 9.176, 24.233], [7.643, 11.363, 20.108], [0.645, 10.327, 23.802], [9.394, 1.119, 24.179], [7.642, 5.077, 23.807], [9.389, 10.216, 20.376], [0.644, 8.857, 22.412], [0.642, 6.333, 22.22], [2.392, 6.37, 24.174], [2.437, 7.469, 20.471], [9.378, 4.944, 20.335], [2.394, 2.494, 22.704], [6.413, 6.49, 14.23], [7.645, 10.326, 23.807], [5.89, 3.927, 24.234], [5.892, 2.49, 22.709], [0.643, 5.077, 23.802], [7.641, 3.606, 22.42], [7.656, 4.763, 18.472], [2.394, 7.744, 22.704], [7.633, 6.054, 20.106], [4.152, 11.583, 22.221], [5.898, 4.922, 20.287], [2.394, 9.18, 24.229], [4.149, 6.334, 22.222], [4.144, 5.077, 23.804], [4.186, 4.742, 18.455], [0.48, 7.507, 18.693], [0.6, 11.454, 20.049], [7.644, 8.856, 22.418], [7.577, 9.981, 18.526], [4.347, 7.416, 18.589], [7.642, 6.33, 22.224], [9.244, 8.768, 18.946], [5.954, 8.763, 19.004], [9.369, 3.574, 18.792], [4.146, 8.858, 22.416], [9.391, 2.491, 22.706], [2.34, 10.216, 19.958], [9.364, 7.48, 20.591], [0.642, 2.341, 18.534], [5.898, 7.471, 20.599], [7.642, 11.581, 22.224], [5.984, 3.451, 18.727], [5.893, 6.367, 24.181], [7.63, 7.486, 18.661], [4.079, 2.23, 18.524], [8.74, 6.458, 15.808], [0.642, 11.583, 22.22], [3.835, 5.514, 16.569], [9.396, 9.179, 24.23], [4.125, 11.377, 20.022], [4.147, 10.327, 23.804], [0.641, 3.606, 22.412], [0.656, 6.121, 20.186], [2.379, 2.186, 20.527], [5.875, 2.21, 20.46], [2.322, 6.816, 17.09], [5.895, 7.741, 22.708], [4.144, 3.608, 22.414], [9.392, 7.742, 22.705], [5.894, 1.117, 24.182], [2.395, 1.12, 24.172], [0.267, 10.199, 18.308], [2.391, 3.93, 24.228], [6.27, 3.214, 16.693], [2.384, 3.532, 18.728], [5.858, 10.192, 20.404], [9.394, 3.929, 24.231], [9.446, 2.254, 20.534], [5.799, 5.988, 16.74], [0.437, 2.577, 15.073], [4.124, 3.786, 12.467], [4.354, 9.964, 18.338], [8.312, 8.689, 14.493], [10.527, 1.536, 12.888], [7.159, 4.93, 15.649], [2.506, 8.646, 18.42], [4.977, 0.926, 15.472], [2.311, 4.129, 16.767], [0.11, 6.14, 16.695], [9.555, 4.211, 16.698], [2.42, 4.928, 20.267], [2.809, 1.019, 11.839], [5.671, 0.824, 12.921], [9.814, 8.519, 16.783], [8.434, 4.936, 11.748], [10.189, 6.282, 11.923], [0.591, 4.917, 18.535], [6.987, 9.205, 11.875], [7.739, 2.239, 18.665], [9.739, 2.608, 10.526]]}, "run_times": ["melt and quench of 2 cells with the learned potential PET-MAD, 64 runs (166 atoms): 2,533 to 7,048 s each on 4 vCPUs (AMD EPYC, Intel Xeon).", "r²SCAN relaxation, 128 runs (166 atoms): 292 to 1,799 s each on 16 vCPUs (AMD EPYC, Intel Xeon).", "HSE06 single point, 4 runs (166 atoms): 450 to 884 s each on 16 vCPUs (AMD EPYC, Intel Xeon)."]}